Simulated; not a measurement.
{"formula": "LuSAt", "space_group": "Pmmn", "property": "one free layer's structure and bands, and the energy to peel it off the crystal", "method": {"name": "r²SCAN+rVV10, with HSE06 for the gap that is marked so", "program": "dft", "known_error": "In our tests its exfoliation energies lay within the wide scatter of measurements for three crystals and 35% under the one measurement for a fourth, the gaps of 11 monolayers were on average a fifth narrower than tunnelling spectra give on a substrate (which itself narrows them), and the ionisation energies of three dichalcogenides were within 0.15 eV of the usual values on a substrate, so that with the narrow gaps their affinities came out 0.4 to 0.6 eV too large, while wide-gap BN's ionisation energy was 1.5 eV too small. Those tests were all without HSE06."}, "notes": ["The layer's other figures leave out spin–orbit coupling.", "The layer was relaxed with about 14 Å of vacuum between its images, keeping its symmetry, and wasn't tested for distortions or unstable vibrations. Its cell is converged to about 0.3% by its stress, with any steps made between relaxations in fixed cells.", "The space group and the ground state are the bulk crystal's, as are the sizes of the errors in the later notes, though their warnings about the method hold for the layer too.", "The remaining notes are on the crystal's structure and ground state.", "Nearly all the compounds of At from which the hull is built are copies of like elements' compounds, so a missing competing phase is likelier than usual.", "Spin–orbit coupling, left out unless a result names it, is strong in At. In our r²SCAN tests it raised four astatides' formation energies by 0.2 eV per At atom, lowered KAtF₄'s by as much, and narrowed the astatides' gaps by up to 0.9 eV.", "The gap in r²SCAN+rVV10 is typically 20 to 30% too narrow, by our tests.", "With spin–orbit coupling a gap in r²SCAN+rVV10 is usually too narrow, so it needn't be nearer the real one than the gap without."], "caution": "Some of these results are doubtful; see the notes after them.", "values": {"exfoliation_energy_meV_per_Å2": 13.6, "exfoliation_energy_meV_per_atom": 48, "layer_band_gap_eV": 2.67, "layer_gap_is_direct": true, "layer_valence_top_at": "Γ", "layer_conduction_bottom_at": "Γ", "layer_band_gap_hse06_eV": 3.19, "layer_band_gap_with_spin_orbit_eV": 2.21, "layer_ionisation_energy_eV": 6.14, "layer_electron_affinity_eV": 3.47, "layer_magnetic_order": "none", "layer_thickness_between_outermost_nuclei_Å": 6.7, "layer_strain_when_freed_percent": {"least": -0.2, "greatest": 0.0}, "layer_spacing_in_the_crystal_Å": 9.38, "shortest_contact_between_layers_Å": 4.29}, "structure": {"free_layer": {"layer_group_in_its_standard_setting": "pmmn", "cell": {"a": 4.1, "b": 5.223, "gamma": 90.0}, "columns": ["element", "x", "y", "height_Å"], "atoms": [["Lu", 0.75, 0.75, -1.071], ["Lu", 0.25, 0.25, 1.071], ["S", 0.75, 0.25, -0.65], ["S", 0.25, 0.75, 0.65], ["At", 0.25, 0.75, -3.348], ["At", 0.75, 0.25, 3.348]], "relaxed_in": "r²SCAN+rVV10"}, "bulk_crystal": {"origin_choice": 2, "cell": {"a": 4.101, "b": 5.232, "c": 9.382}, "sites": [["Lu", "2a", 0.25, 0.25, 0.113], ["S", "2b", 0.25, 0.75, 0.0705], ["At", "2b", 0.25, 0.75, 0.6445]], "relaxed_in": "r²SCAN+rVV10", "starting_structure": "a guess, made by putting other elements into another crystal's structure, with its cell estimated from like compounds, by learned potentials and a fit to DFT's volumes"}}, "ground_state": {"method": "r²SCAN+rVV10", "program": "dft", "energy_above_hull_meV_per_atom": 0, "magnetic_order": "none"}, "notes_on_the_results": {"notes": ["Where the edges lie is less sure than the gap, since other valleys may come close.", "In HSE06, by the DFT code, at the same positions and without spin–orbit coupling, the layer's gap is 3.19 eV, direct or nearly so. The crystal's gap in HSE06 is 2.98 eV.", "In the DFT code's r²SCAN+rVV10, the layer's gap is 2.21 eV with spin–orbit coupling and 2.67 eV without.", "The shortest contact between the crystal's layers is At–At, which may be partly a chemical bond, unlike those in the van der Waals crystals of our tests."]}, "run_times": {"this_property": ["r²SCAN+rVV10 single point, 6 runs (6 atoms): from 28 s (90 k-points) to 51 s (30 k-points, cell with vacuum) on 4 vCPUs (Intel Xeon), summing to 3.5 min.", "r²SCAN+rVV10 relaxation in a fixed cell, 4 runs (6 atoms, 30 k-points, cell with vacuum): from 84 s to 2.6 min (both of those: 4 steps) on 4 vCPUs (Intel Xeon), summing to 7.7 min.", "r²SCAN+rVV10 single point with band energies, 4 runs (6 atoms, cell with vacuum): from 26 s (30 k-points, bands at 8 k-points) to 84 s (30 k-points, bands at 51 k-points) on 4 vCPUs (Intel Xeon), summing to 3.0 min.", "HSE06 single point with band energies, 2 runs (6 atoms): 26 s (64 k-points, bands at 2 k-points) and 90 s (30 k-points, bands at 4 k-points) on 16 vCPUs (Intel Xeon).", "r²SCAN+rVV10+SOC single point with band energies, 2 runs (6 atoms, 18 k-points, cell with vacuum): 66 s (bands at 13 k-points) and 11 min (with a search for the band edges over many further k-points) on 16 vCPUs (Intel Xeon).", "Together these used 4.8 vCPU-hours."]}}